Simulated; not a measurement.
{"formula": "BaPdSnGe2", "space_group": "I4mm", "property": "band gap", "method": {"name": "HSE06, without phonons or spin–orbit coupling", "program": "dft", "known_error": "In our tests HSE06 closed several narrow gaps, of up to 0.3 eV, and an optical one of 0.75 eV. A zero can also be false where the real crystal has a lower symmetry."}, "structure": {"cell": {"a": 4.731, "c": 10.586}, "sites": [["Ba", "2a", 0, 0, 0], ["Pd", "2a", 0, 0, 0.3473], ["Sn", "2a", 0, 0, 0.6059], ["Ge", "4b", 0, 0.5, 0.2559]], "relaxed_in": "r²SCAN", "starting_structure": "a calculated one from the Open Quantum Materials Database"}, "values": {"band_gap_eV": 0.0, "band_gap_with_spin_orbit_eV": null}, "ground_state": {"method": "r²SCAN", "program": "dft", "energy_above_hull_meV_per_atom": 21, "band_gap_eV": 0.0, "band_gap_with_spin_orbit_eV": 0.0, "magnetic_order": "none"}, "notes_on_the_results": {"notes": ["HSE06 with spin–orbit coupling wasn't run, since so plain a metal would have no gap with it either."]}, "run_times": {"this_property": ["HSE06 single point with band energies (5 atoms, 147 k-points, bands at 6 k-points): 21 s on 16 vCPUs (AMD EPYC)."]}}